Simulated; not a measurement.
{"formula": "Ce2Co4GeP3", "space_group": "P-4m2", "property": "orbital make-up of the electronic states", "method": {"name": "r²SCAN, with Löwdin's projections of the states", "program": "our DFT code", "known_error": "In our tests on 61 crystals, our DFT code and VASP agreed within 0.05 eV on a centre and 1 point on a share nine times in ten, but another choice of orbitals often changes a share by 10 to 60% of itself, and typically moves a centre by 0.1 eV, or by 0.3 for an early metal's d and 0.7 for a metal's p."}, "notes": ["Our DFT code projects the states on free atoms' orbitals, made orthogonal by Löwdin's method, and our own script averages over energy, so counts and shares are approximate.", "A shell's centre is the mean energy of the middle 80% of its filled states, over all its element's atoms, and its marks are the means around their 10% and 90% points. Its count includes its share of the bonds, so a formally empty shell has one too.", "Energies are from the Fermi level, and states are counted down to −12 eV, or −17 for Ce 5d, Ge 4s, Ge 4p and P 3p. A shell may have gaps between its marks, so its centre is a mean and needn't be a level. Weight in a distant band can pull a mark far out, and the centre too.", "Densities of states are of both spins, and are converged to about 5%, except beside narrow peaks and in dips. Those at the Fermi level are averaged over about 0.1 eV, so beside a steep edge they take in its tail.", "The rest of the states lies in shells that aren't named, such as most elements' outer s, or in no orbital, as between the atoms. Most metals' empty p shells aren't projected on, so their neighbours' counts and shares take in part of that weight.", "The d shell of Ce is wide enough to take in part of the neighbours' states, so its weight in the filled states and at the Fermi level can be too high.", "These states are calculated without spin–orbit coupling, which would split Ce 4f.", "The remaining notes are on the crystal's structure and ground state.", "r²SCAN leaves the 4f electron of trivalent Ce at the Fermi level, which can make an insulator a metal. A partly filled 4f shell has several states in r²SCAN, and a calculation can end in one that is up to 0.1 eV per atom above the lowest. r²SCAN puts the magnetic metals Cr, Fe and Co too low in energy beside many of their compounds, so one that has been made can seem unstable, most of all where that element is among its competing phases.", "r²SCAN can give a metal moments that are too large, or that the real one lacks, and can choose the wrong order."], "caution": "The crystal's structure or ground state is in some doubt; see the notes after the results.", "structure": {"cell": {"a": 3.989, "c": 9.147}, "sites": [["Ce", "2g", 0, 0.5, 0.2442], ["Co", "1a", 0, 0, 0], ["Co", "1b", 0.5, 0.5, 0], ["Co", "2g", 0, 0.5, 0.6242], ["Ge", "1c", 0.5, 0.5, 0.5], ["P", "1d", 0, 0, 0.5], ["P", "2g", 0, 0.5, 0.871]], "relaxed_in": "r²SCAN", "starting_structure": "a calculated one from the Alexandria database"}, "values": {"filled_shells": {"Ce 5d": {"electrons_per_atom": 2.6, "centre_eV": null, "lower_mark_eV": null, "upper_mark_eV": -0.4}, "Ce 4f": {"electrons_per_atom": 1.1, "centre_eV": -0.81, "lower_mark_eV": -3.0, "upper_mark_eV": -0.1}, "Co 3d": {"electrons_per_atom": 7.9, "centre_eV": -1.87, "lower_mark_eV": -4.2, "upper_mark_eV": -0.7}, "Ge 4s": {"electrons_per_atom": 1.3, "centre_eV": -9.02, "lower_mark_eV": -11.4, "upper_mark_eV": -3.9}, "Ge 4p": {"electrons_per_atom": 2.7, "centre_eV": -3.7, "lower_mark_eV": null, "upper_mark_eV": -0.8}, "P 3p": {"electrons_per_atom": 3.6, "centre_eV": -4.37, "lower_mark_eV": -6.1, "upper_mark_eV": -1.7}}, "states_at_the_fermi_level_per_eV_per_atom": 0.52, "mean_states_per_eV_per_atom_in_ranges_from_the_fermi_level": {"−1.5 to 0 eV": 1.2, "−0.3 to 0 eV": 0.81, "0 to 0.3 eV": 0.47, "0 to 1.5 eV": 2.05}, "shares_at_the_fermi_level_percent": {"Co 3d": 34, "Ce 4f": 32, "Ce 5d": 13, "P 3p": 9, "Ge 4p": 5, "Ge 4s": 1, "the rest": 6}, "states_at_the_fermi_level_per_eV_per_atom_of_its_element": {"Ce 5d": 0.34, "Ce 4f": 0.83, "Co 3d": 0.44, "Ge 4s": 0.031, "Ge 4p": 0.26, "P 3p": 0.16}}, "ground_state": {"method": "r²SCAN", "program": "our DFT code", "energy_above_hull_meV_per_atom": 16, "magnetic_order": "ferromagnetic", "kind_of_order_is_decided_in_this_method": false}, "notes_on_the_results": {"notes": ["Part of Ce 5d lies far down, among the s bands, which pull its lower mark down to −9.4 eV, and can pull its centre too, which comes out at −3.14 eV, so neither is given as a value.", "Part of Ge 4p lies far down, among the s bands, which pull its lower mark down to −8.0 eV, so that isn't given as a value.", "Within 1.5 eV of the Fermi level the density of states, per eV and atom and averaged over about 0.1 eV, is highest (5.62) at +0.90 eV. It stays above half of that from +0.63 to +1.08 eV. Within 1.5 eV of the Fermi level it is lowest (0.45) at +0.30 eV.", "The remaining notes are on the crystal's structure and ground state.", "The magnetic order is undecided, since the lowest states are too close to rank with confidence."]}, "run_times": {"this_property": ["Our DFT code, r²SCAN single point with density of states (10 atoms, 324 k-points, 2,023-point k-mesh for the density of states, spin-polarised): 42 s on 16 vCPUs (AMD EPYC)."]}}